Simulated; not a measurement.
{"formula": "CuRuO4", "space_group": "P2_1/c", "property": "electric field gradients and quadrupole couplings", "method": {"name": "r²SCAN+U (U = 3 eV on Cu)", "program": "dft", "known_error": "In our tests on 74 crystals, none a known magnet or with a U, 83 quadrupole couplings lay typically 10% from the measured ones, but small ones can be far off, and in four salts with nearly degenerate d orbitals Fe's Mössbauer splittings were mostly 1.6 to 3 times too large."}, "notes": ["The gradients are for atoms at rest. Vzz is the tensor's principal value of largest size. A coupling is the size of eQVzz/h, for the isotope's tabulated quadrupole moment Q (Stone, IAEA, INDC(NDS)-0833, 2021). A site's number counts its element's sites in the structure's order.", "The gradients are those of the magnetic state, whose order, uneven filling of the orbitals or slight distortion can give a site a gradient or an asymmetry that the structure's symmetry forbids. Where it makes a site's atoms differ, the largest is given. An NQR line leaves out the hyperfine field of that order, which would split it.", "The remaining notes are on the crystal's structure and ground state.", "r²SCAN+U can choose the wrong magnetic order, or give one to a crystal that really has none."], "caution": "Some of these results are doubtful; see the notes after them.", "structure": {"cell": {"a": 5.317, "b": 4.486, "c": 5.532, "beta": 109.03}, "sites": [["Cu", "2a", 0, 0, 0], ["Ru", "2d", 0.5, 0, 0.5], ["O", "4e", 0.1816, 0.1974, 0.3943], ["O", "4e", 0.3503, 0.7171, 0.6776]], "relaxed_in": "r²SCAN+U (U = 3 eV on Cu)", "starting_structure": "a calculated one from the Alexandria database"}, "values": {"sites": {"Cu": {"Vzz_1e21_V_per_m2": 13.6, "asymmetry": 0.95, "Vzz_axis": "towards a neighbouring O", "isotope": "63Cu", "quadrupole_coupling_size_MHz": 72.3, "highest_NQR_line_MHz": 41.3}, "Ru": {"Vzz_1e21_V_per_m2": 12.4, "asymmetry": 0.99, "isotope": "101Ru", "quadrupole_coupling_size_MHz": 138, "highest_NQR_line_MHz": 36.5}, "O1": {"Vzz_1e21_V_per_m2": 3.2, "asymmetry": 0.89, "isotope": "17O", "quadrupole_coupling_size_MHz": 1.98, "highest_NQR_line_MHz": 0.533}, "O2": {"Vzz_1e21_V_per_m2": 5.93, "asymmetry": 0.83, "isotope": "17O", "quadrupole_coupling_size_MHz": 3.67, "highest_NQR_line_MHz": 0.998}}}, "ground_state": {"method": "r²SCAN+U", "program": "dft", "energy_above_hull_meV_per_atom": 46, "magnetic_order": "ferrimagnetic", "kind_of_order_is_decided_in_this_method": false}, "notes_on_the_results": {"notes": ["By Löwdin's projections, Cu's d orbitals hold 9.26 electrons, and dxy + dx²−y² − (dxz + dyz)/2 − dz² is +0.53, with z along the axis of Vzz. These counts move charge from anions to cations, so they compare only between sites with like neighbours, and to about 0.03 electron. A positive imbalance makes Vzz more positive, but uneven p orbitals, which aren't counted, often outweigh it.", "At Ru, O1 and O2, a coarser mesh of k-points may change the gradient by up to a quarter, or by 0.04 × 10²¹ V/m² where it is small.", "Where the asymmetry is near 1, Vzz's sign and axis say little.", "The remaining notes are on the crystal's structure and ground state.", "The magnetic order is undecided, since the lowest states are too close to rank with confidence.", "The electrons with a U may settle in several states, and this is the lowest that a search found in this cell.", "The crystal comes out as a metal with its U, which suits insulators: a U favours moments, and an order of charges or orbitals that would open a gap can be missed.", "The ground state leaves out spin–orbit coupling, which is strong on Ru, and can change or remove the moments, and with them the order and any gap."]}, "run_times": {"this_property": ["r²SCAN+U single point with electric field gradients, 2 runs (12 atoms, spin-polarised): 57 s (720 k-points) and 1.9 min (1,560 k-points) on 16 vCPUs (AMD EPYC).", "r²SCAN+U single point (12 atoms, 720 k-points, spin-polarised): 57 s on 16 vCPUs (AMD EPYC).", "Together these used 61 vCPU-minutes."]}}